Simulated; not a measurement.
{"formula": "CoSnTeO6", "space_group": "P-31c", "property": "refractive index and optical absorption", "method": {"name": "r²SCAN+U by independent particles, moved to HSE06's gap, without excitons, local fields, phonons or spin–orbit coupling", "program": "dft", "known_error": "We have no test on magnets, and in our tests on 54 other crystals with direct gaps over 1.2 eV, it missed the refractive index measured below the gap by 3% on average."}, "notes": ["In a magnet one shift for all transitions is crude, and those within an ion's own shell, which colour many such crystals, are missing. If p, d or f levels of Te form a band edge, spin–orbit coupling mixes them, which can brighten a weak or forbidden transition, though not one that parity forbids, and can shrink the spread between polarisations.", "The onsets share the error of HSE06's gap. In our tests on 44 magnetic insulators of 3d metals, HSE06 missed the measured gap, mostly an edge of absorption, by 0.7 eV on average, and was usually too wide.", "The remaining notes are on the crystal's structure and ground state.", "In our tests on oxides, the gap in r²SCAN with a U missed measured ones by 0.5 eV on average, and was about as often too wide as too narrow.", "r²SCAN+U can choose the wrong magnetic order, or give one to a crystal that really has none."], "structure": {"cell": {"a": 5.216, "c": 8.913}, "sites": [["Co", "2b", 0, 0, 0], ["Sn", "2c", "1/3", "2/3", 0.25], ["Te", "2d", "2/3", "1/3", 0.25], ["O", "12i", 0.0189, 0.3603, 0.631]], "relaxed_in": "r²SCAN+U (U = 2.3 eV on Co)", "starting_structure": "a calculated one from the Alexandria database"}, "values": {"refractive_index_at_long_wavelengths": 1.98, "electronic_permittivity": 3.91, "refractive_index_at_589_nm": 2.02, "refractive_index_at_589_nm_by_polarisation": {"across c": 2.05, "along c": 1.98}, "birefringence_at_long_wavelengths": 0.074, "birefringence_at_589_nm": 0.07, "abbe_number": 29, "onset_of_direct_absorption_at_1_per_μm_eV": 3.6, "onset_above_band_gap_eV": 0.51, "onset_of_direct_absorption_at_10_per_μm_eV": 4.75, "direct_absorption_at_589_nm_per_μm": 0, "efficiency_of_an_ideal_solar_cell_0.5_μm_thick_by_direct_absorption_percent": 0.8}, "ground_state": {"method": "r²SCAN+U", "program": "dft", "energy_above_hull_meV_per_atom": 63, "magnetic_order": "antiferromagnetic"}, "notes_on_the_results": {"notes": ["Every transition is moved up by 0.75 eV, which makes the least direct gap 3.20 eV, as in HSE06. The band gap in HSE06 is 3.09 eV, and without phonons nothing is absorbed between the two.", "The transition across r²SCAN+U's least direct gap, at Γ, is forbidden or nearly so: its Kane energy 2|p|²/m is under 0.01 eV. The first transition at that point whose mean Kane energy is 1 eV or more lies 0.35 eV higher.", "Direct absorption that is under 1 per μm, but can still matter in a thick piece, begins at the least direct gap of 3.20 eV.", "Some polarisation reaches 1 per μm at 3.54 eV, and at 4.00 eV all of them do, a spread of 0.46 eV. By axis, it is first reached at 4.00 eV across c and 3.54 eV along c.", "Up to 10 eV, the mean ε₂, smoothed, has a peak of 2.4 at 6.0 eV.", "Sunlight (AM1.5G) offers 1.4 mA/cm² above the band gap of 3.09 eV, of which a film 500 nm thick on a mirror, with no reflection at its front, absorbs 0.3 by direct transitions. With only the radiative loss of a perfect absorber with that gap, a film's efficiency would be 0.8%."]}, "run_times": {"this_property": ["HSE06 single point with band energies (18 atoms, 48 k-points, bands at 2 k-points, spin-polarised): 57 s on 16 vCPUs (AMD EPYC).", "r²SCAN+U single point with independent-particle optics, 2 runs (18 atoms, 245 k-points, spin-polarised): 46 s (1 k-point for the optics, 35 empty bands) and 10 min (59 empty bands) on 16 vCPUs (AMD EPYC).", "Together these used 3.3 vCPU-hours."]}}